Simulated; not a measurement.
{"formula": "TcAl4", "space_group": "Cm", "property": "relaxed structure and formation energy", "method": {"name": "r²SCAN", "program": "dft", "known_error": "On alloys and other crystals with few anions or none in our tests, it missed measured formation enthalpies by 0.05 eV per atom and volumes by 1.5% on average. Its competing phases and elements may have used one too. Put on one zero, their energies agreed within 0.13 meV per atom in nine of ten, but about one magnetic run in fifty ended in another state."}, "notes": ["A learned potential took the relaxation's first steps, and DFT finished it. No distortion of lower symmetry was looked for, except any that an order of spins or orbitals brings, so the crystal may be unstable against one.", "The hull is built from a list of measured and predicted phases of these elements, in the same method. Most of those were relaxed by a learned potential and then loosely by DFT, which in a few left the potential's cell as it was.", "In our tests the cohesive energies of 22 transition metals missed by 0.4 eV per atom on average, and a compound carries its elements' errors in proportion.", "The density takes Tc's mass number as 98.", "The states at the Fermi level are averaged over about 0.1 eV.", "A label such as Tc1 counts that element's sites, in the structure's order.", "The formation energy is relative to hcp Tc and fcc Al.", "Our list of phases has no other structure of this formula, so none was compared.", "Technetium has no stable isotope, so this crystal is radioactive."], "structure": {"cell": {"a": 5.161, "b": 17.501, "c": 5.11, "beta": 100.54}, "sites": [["Tc", "2a", 0, 0, 0], ["Tc", "4b", 0.1553, 0.3622, 0.6652], ["Al", "2a", 0.4941, 0, 0.8479], ["Al", "2a", 0.8387, 0, 0.485], ["Al", "4b", 0.165, 0.1191, 0.7751], ["Al", "4b", 0.2938, 0.2323, 0.4086], ["Al", "4b", 0.3173, 0.3739, 0.1878], ["Al", "4b", 0.3358, 0.0762, 0.3085], ["Al", "4b", 0.4662, 0.248, 0.9268]], "relaxed_in": "r²SCAN", "before_relaxation": {"source": "a calculated one from the Materials Project", "space_group": "Cm", "cell": {"a": 5.161, "b": 17.479, "c": 5.105, "beta": 100.54}, "sites": [["Tc", "2a", 0, 0, 0], ["Tc", "4b", 0.1555, 0.3623, 0.6648], ["Al", "2a", 0.4935, 0, 0.8475], ["Al", "2a", 0.8377, 0, 0.4845], ["Al", "4b", 0.165, 0.1192, 0.7749], ["Al", "4b", 0.2958, 0.2325, 0.4082], ["Al", "4b", 0.3171, 0.3739, 0.1874], ["Al", "4b", 0.3355, 0.0762, 0.3086], ["Al", "4b", 0.4667, 0.248, 0.9272]]}}, "values": {"formation_energy_eV_per_atom": -0.4, "energy_above_hull_meV_per_atom": 0, "cohesive_energy_eV_per_atom": 4.53, "band_gap_eV": 0.0, "states_at_fermi_level_per_eV_per_atom": 0.36, "unenhanced_sommerfeld_coefficient_mJ_per_K2_per_mol_of_atoms": 0.85, "density_g_per_cm3": 4.52, "volume_Å3_per_atom": 15.13, "magnetic_order": "none", "dimensions_of_bonding": 3, "is_polar": true, "nearest_neighbours_Å": {"Tc–Al": 2.47, "Al–Al": 2.58}, "neighbours": {"Tc1": "10 Al at 2.50 to 2.80 Å", "Tc2": "11 Al at 2.47 to 2.81 Å", "Al1 and Al2": "4 Tc at 2.58 to 2.81 Å and 9 Al at 2.67 to 3.17 Å", "Al3": "3 Tc (1 at 2.60, 1 at 2.61 and 1 at 2.71 Å) and 9 Al at 2.67 to 3.21 Å", "Al4": "9 Al at 2.65 to 3.12 Å and 2 Tc at 2.65 and 2.78 Å", "Al5": "3 Tc (1 at 2.65, 1 at 2.66 and 1 at 2.73 Å) and 10 Al at 2.67 to 3.21 Å", "Al6": "2 Tc at 2.47 and 2.50 Å and 10 Al at 2.67 to 3.17 Å [distorted icosahedron]", "Al7": "9 Al at 2.58 to 2.95 Å and 2 Tc at 2.63 and 2.75 Å"}, "shortest_distances_of_other_pairs_Å": {"Tc–Tc": 3.28}, "lowest_mixture_of_other_formulas": [{"formula": "Tc4Al11", "space_group": "P-1", "share_of_atoms": 0.649, "formation_energy_eV_per_atom": -0.509, "structure_is_by_analogy": true}, {"formula": "TcAl12", "space_group": "Im-3", "share_of_atoms": 0.351, "formation_energy_eV_per_atom": -0.172, "structure_is_from": "the Materials Project"}], "energy_above_that_mixture_meV_per_atom": -10}, "measured": ["Measured on TcAl4 (phase not stated): density 4.723 g/cm³ (X-ray)."], "notes_on_the_results": {"notes": ["No lower state came from starting with parallel or opposed spins."]}, "run_times": {"relaxation_and_ground_state": ["r²SCAN single point, 4 runs (15 atoms): from 15 s (144 k-points, light settings) to 24 s (48 k-points, spin-polarised) on 4 vCPUs (AMD EPYC), summing to 73 s.", "r²SCAN single point, 9 runs: from 8 s (15 atoms, 162 k-points, spin-polarised, light settings) to 24 s (30 atoms, 80 k-points, spin-polarised, light settings) on 16 vCPUs (AMD EPYC), summing to 2.4 min.", "r²SCAN relaxation (15 atoms, 216 k-points, 7 steps): 19 s on 16 vCPUs (AMD EPYC).", "r²SCAN single point with band energies (15 atoms, 216 k-points, bands at 346 k-points): 19 s on 16 vCPUs (AMD EPYC).", "Together these used 54 vCPU-minutes."]}}